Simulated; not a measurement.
{"formula": "TlCuOsO5", "space_group": "C2/c", "property": "orbital make-up of the electronic states", "method": {"name": "r²SCAN+U (U = 3 eV on Cu), with Löwdin's projections of the states", "program": "our DFT code", "known_error": "In our tests on eleven compounds of Cr to Ni, VASP's U, which acts on other orbitals than our DFT code's, gave the d states 1 to 9 points more of the valence edge, in one made the lowest empty state another band's, and moved the d states' centre up by up to 0.4 eV and the anion's p down by up to 0.6 in the five where those were compared, while another choice of orbitals often changes a share by 10 to 60% of itself."}, "notes": ["Our DFT code projects the states on free atoms' orbitals, made orthogonal by Löwdin's method, and our own script averages over energy, so counts and shares are approximate.", "A shell's centre is the mean energy of the middle 80% of its filled states, over all its element's atoms, and its marks are the means around their 10% and 90% points. Its count includes its share of the bonds, so a formally empty shell has one too.", "What a shell has below the lowest energy that is counted, as in the 2s bands of N, O and F, is left out, so its count can be short.", "Energies are from the Fermi level, and states are counted down to −12 eV, or −17 for Tl 6s. A shell may have gaps between its marks, so its centre is a mean and needn't be a level. Weight in a distant band can pull a mark far out, and the centre too.", "The U lowers the filled states of the shell that it acts on and raises the empty ones, so these figures depend on its size.", "Densities of states are of both spins, and are converged to about 5%, except beside narrow peaks and in dips. Those at the Fermi level are averaged over about 0.1 eV, so beside a steep edge they take in its tail.", "The rest of the states lies in shells that aren't named, such as most elements' outer s, or in no orbital, as between the atoms. Most metals' empty p shells aren't projected on, so their neighbours' counts and shares take in part of that weight.", "These states are calculated without spin–orbit coupling, which would split Os 5d and Tl 6p.", "The remaining notes are on the crystal's structure and ground state.", "r²SCAN+U can choose the wrong magnetic order, or give one to a crystal that really has none."], "caution": "The crystal's structure or ground state is in some doubt; see the notes after the results.", "structure": {"cell": {"a": 7.293, "b": 9.449, "c": 7.353, "beta": 120.21}, "sites": [["Tl", "4e", 0, 0.3221, 0.25], ["Cu", "4e", 0, 0.6937, 0.25], ["Os", "4a", 0, 0, 0], ["O", "4e", 0, 0.0549, 0.25], ["O", "8f", 0.0813, 0.1895, 0.5924], ["O", "8f", 0.2191, 0.4544, 0.878]], "relaxed_in": "r²SCAN+U (U = 3 eV on Cu)", "starting_structure": "a calculated one from the Alexandria database"}, "values": {"filled_shells": {"Tl 6s": {"electrons_per_atom": 1.5, "centre_eV": -3.77, "lower_mark_eV": -7.4, "upper_mark_eV": -0.8}, "Tl 6p": {"electrons_per_atom": 0.6, "centre_eV": -4.17, "lower_mark_eV": -7.2, "upper_mark_eV": -1.3}, "Cu 3d": {"electrons_per_atom": 9.4, "centre_eV": -2.9, "lower_mark_eV": -5.3, "upper_mark_eV": -1.2}, "Os 5d": {"electrons_per_atom": 5.0, "centre_eV": -5.82, "lower_mark_eV": -8.1, "upper_mark_eV": -1.3}, "O 2p": {"electrons_per_atom": 4.8, "centre_eV": -4.25, "lower_mark_eV": -7.4, "upper_mark_eV": -1.5}}, "states_at_the_fermi_level_per_eV_per_atom": 0.11, "mean_states_per_eV_per_atom_in_ranges_from_the_fermi_level": {"−1.5 to 0 eV": 0.42, "−0.3 to 0 eV": 0.13, "0 to 0.3 eV": 0.3, "0 to 1.5 eV": 0.44}, "shares_at_the_fermi_level_percent": {"O 2p": 42, "Os 5d": 30, "Cu 3d": 14, "Tl 6s": 7, "Tl 6p": 2, "the rest": 3}, "states_at_the_fermi_level_per_eV_per_atom_of_its_element": {"Tl 6s": 0.066, "Tl 6p": 0.021, "Cu 3d": 0.13, "Os 5d": 0.27, "O 2p": 0.075}}, "ground_state": {"method": "r²SCAN+U", "program": "our DFT code", "energy_above_hull_meV_per_atom": 73, "magnetic_order": "antiferromagnetic"}, "notes_on_the_results": {"notes": ["Within 1.5 eV of the Fermi level the density of states, per eV and atom and averaged over about 0.1 eV, is highest (0.80) at the lower end of that range. Within 1.5 eV of the Fermi level it is lowest (0.083) at −0.10 eV.", "The remaining notes are on the crystal's structure and ground state.", "The electrons with a U may settle in several states, and this is the lowest that a search found in this cell.", "The crystal comes out as a metal with its U, which suits insulators: a U favours moments, and an order of charges or orbitals that would open a gap can be missed."]}, "run_times": {"this_property": ["Our DFT code, r²SCAN+U single point with density of states (16 atoms, 294 k-points, 1,859-point k-mesh for the density of states, spin-polarised): 12 min on 16 vCPUs (Intel Xeon)."]}}